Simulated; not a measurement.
{"formula": "SrIrO4", "space_group": "C2/c", "property": "refractive index and optical absorption", "method": {"name": "r²SCAN by independent particles, moved to HSE06's gap, without excitons, local fields, phonons or spin–orbit coupling", "program": "dft", "known_error": "We have no test on magnets, and in our tests on 54 other crystals with direct gaps over 1.2 eV, it missed the refractive index measured below the gap by 3% on average."}, "notes": ["Spin–orbit coupling, which is left out, may change the gap and this spectrum.", "The onsets share the error of HSE06's gap. In our one test on a magnet of a 4d or 5d metal HSE06's gap was about 2 eV wider than the measured one, and in 44 magnetic insulators of 3d metals it missed by 0.7 eV on average.", "The remaining notes are on the crystal's structure and ground state.", "The magnetic orders were compared without spin–orbit coupling, which is strong on Ir, and can change which is lowest.", "r²SCAN can choose the wrong magnetic order, or give one to a crystal that really has none."], "caution": "Some of these results are doubtful; see the notes after them.", "structure": {"cell": {"a": 5.437, "b": 13.101, "c": 5.071, "beta": 91.57}, "sites": [["Sr", "4e", 0, 0.1659, 0.25], ["Ir", "4e", 0, 0.4326, 0.25], ["O", "8f", 0.1864, 0.4551, 0.5762], ["O", "8f", 0.2239, 0.3346, 0.1533]], "relaxed_in": "r²SCAN", "starting_structure": "a calculated one from the Alexandria database"}, "values": {"refractive_index_at_long_wavelengths": 2.46, "electronic_permittivity": 6.04, "refractive_index_at_589_nm": 3.39, "refractive_index_at_589_nm_by_polarisation": {"nearly perpendicular to the bc plane": 2.72, "along b": 3.6, "at 5° from c": 3.76}, "birefringence_at_long_wavelengths": 0.268, "birefringence_at_589_nm": 1.032, "abbe_number": null, "onset_of_direct_absorption_at_1_per_μm_eV": 1.95, "onset_above_band_gap_eV": 0.03, "onset_of_direct_absorption_at_10_per_μm_eV": 2.16, "direct_absorption_at_589_nm_per_μm": 4.2, "efficiency_of_an_ideal_solar_cell_0.5_μm_thick_by_direct_absorption_percent": 23.4}, "ground_state": {"method": "r²SCAN", "program": "dft", "energy_above_hull_meV_per_atom": 21, "magnetic_order": "antiferromagnetic"}, "notes_on_the_results": {"notes": ["Every transition is moved up by 1.17 eV, which makes the least direct gap 1.92 eV, as in HSE06. That is also its band gap.", "The transition across r²SCAN's least direct gap, at Γ, is weak: its Kane energy 2|p|²/m is 0.08 eV, as a mean over polarisations. No transition at that point up to 3.0 eV higher has a mean Kane energy of 1 eV.", "Some polarisation reaches 1 per μm at 1.92 eV, and at 2.14 eV all of them do, a spread of 0.22 eV.", "Up to 9 eV, the mean ε₂, smoothed, has peaks of 11 at 2.6 eV, 4.1 at 3.7 eV and 6.5 at 8.5 eV.", "Light of 589 nm lies above the direct gap, so the index there is the real part of a complex one, which we haven't tested and which can change fast with the wavelength. The mean index rises by 0.2696 from 656 to 486 nm, for an Abbe number of 8.9, which doesn't count, since the crystal absorbs at or near those wavelengths.", "Sunlight (AM1.5G) offers 16.4 mA/cm² above the band gap of 1.92 eV, of which a film 500 nm thick on a mirror, with no reflection at its front, absorbs 15.7. With only the radiative loss of a perfect absorber with that gap, a film's efficiency would be 23.4%. That is as uncertain as the absorption near the edge.", "The shift exceeds the gap that it corrects, so the strength of the absorption near the edge is uncertain. Where that absorption is strong, the index is uncertain too, even at long wavelengths. In a magnet one shift for all transitions is crude, and those within an ion's own shell, which colour many such crystals, are missing. If p, d or f levels of Ir form a band edge, spin–orbit coupling mixes them, which can brighten a weak or forbidden transition, though not one that parity forbids, and can shrink the spread between polarisations.", "The remaining notes are on the crystal's structure and ground state.", "Another structure of this formula, one built by analogy with a form of SrUO₄, in space group Pbcm, lies 9 meV per atom below the crystal.", "Without a U, the gap in r²SCAN of a compound with moments on an open d shell can be several times too narrow."]}, "run_times": {"this_property": ["HSE06 single point with band energies (12 atoms, 36 k-points, bands at 5 k-points, spin-polarised): 74 s on 16 vCPUs (AMD EPYC).", "r²SCAN single point with independent-particle optics, 2 runs (12 atoms, 200 k-points, spin-polarised): 53 s (1 k-point for the optics, 37 empty bands) and 92 s (59 empty bands) on 16 vCPUs.", "Together these used 58 vCPU-minutes."]}}